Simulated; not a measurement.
{"formula": "RbB5O6(OH)4·2H2O", "space_group": "Aea2", "property": "large polarons", "method": {"name": "r²SCAN+rVV10, by Fröhlich's model and Feynman's solution of it, from the band masses, the Born charges and the vibrations at Γ, with the response to a field in r²SCAN", "program": "dft", "known_error": "In our tests on six simple semiconductors and halides, the electrons' coupling lay within 20% of the value that follows from measurements in five (listed by Devreese, arXiv:cond-mat/0004497) and was half of it in CuCl (whose measured phonon we took from memory), and holes, edges of d or f bands and compounds of Pb, Bi or Po weren't tested."}, "notes": ["Masses are in electron masses, at the polar phonons' energy from each band edge, and α is the Fröhlich coupling. The model leaves out short-range forces, which can trap a carrier whatever its α.", "The remaining notes are on the crystal's structure and ground state.", "The gap in r²SCAN+rVV10 is typically 20 to 30% too narrow, by our tests."], "structure": {"cell": {"a": 11.217, "b": 10.896, "c": 9.091}, "sites": [["Rb", "4a", 0, 0, -0.0015], ["H", "8b", -0.0052, 0.2405, 0.2633], ["H", "8b", 0.016, 0.1454, 0.6573], ["H", "8b", 0.1689, 0.3282, 0.2289], ["H", "8b", 0.2566, 0.1843, 0.1458], ["B", "4a", 0, 0, 0.4051], ["B", "8b", 0.1866, 0.4048, 0.8112], ["B", "8b", 0.2014, 0.0543, 0.5013], ["O", "8b", 0.0233, 0.3241, 0.2464], ["O", "8b", 0.0657, 0.4134, 0.8104], ["O", "8b", 0.0813, 0.0707, 0.5002], ["O", "8b", 0.223, 0.1139, 0.0933], ["O", "8b", 0.2425, 0.3262, 0.7174], ["O", "8b", 0.2445, 0.4727, 0.4062]], "relaxed_in": "r²SCAN+rVV10", "starting_structure": "a measured one from the Crystallography Open Database"}, "values": {"electron_frohlich_coupling": 3.47, "electron_polaron_binding_meV": 189, "electron_polaron_mass_m_e": 1.3, "hole_frohlich_coupling": 14.4, "hole_polaron_binding_meV": null, "hole_polaron_mass_m_e": null, "mean_longitudinal_polar_phonon_meV": 52}, "ground_state": {"method": "r²SCAN+rVV10", "program": "dft", "energy_above_hull_meV_per_atom": 6, "magnetic_order": "none"}, "notes_on_the_results": {"notes": ["ε∞ is 2.14 and ε₀ is 4.15, and 1/ε∞ − 1/ε₀, as a mean over directions, is 0.225. The longitudinal polar modes that screen most lie between 6 and 188 meV. One mean stands for them only roughly.", "Electrons, at Γ: the conductivity mass is 0.59, and α uses ⟨√m⟩² = 0.59. Summed over the polar modes, α is 3.47, and with a mean phonon of 52 meV the length √(ħ/2mω) is 11.2 Å. The polaron is bound by 189 meV, and its mass is 1.3.", "Holes, at Γ: the conductivity mass is 15, and α uses ⟨√m⟩² = 10. Summed over the polar modes, α is 14.40, and with a mean phonon of 51 meV the length √(ħ/2mω) is 2.7 Å. The polaron is bound by 1280 meV, and its mass is 10000. The polaron's binding and mass count as no value, since so strongly coupled a carrier may well trap itself and hop, which a large polaron's model doesn't describe. Many carriers would lie further from the edge than the band was followed, so the conductivity mass and the polaron's mass are rough.", "Each band within 0.12 eV of an edge is calculated out to 0.4 Å⁻¹ from it, and interpolated smoothly between the calculated directions. The conductivity mass is from the carriers' mean squared speed in those bands, by Boltzmann's weights. Their kT is set to two fifths of the phonons' energy, so that a parabolic band's current would be carried at that energy.", "For the coupling and the range of masses, a band is taken as a parabola in each direction, which understates α and the polaron's mass where it flattens further out. Where it doesn't reach the phonons' energy, the parabola is fitted where it comes nearest to that, and is rough. In the coupling, a split-off band counts by its Boltzmann factor at 300 K, or is left out if it's over 0.04 eV away and flat in some direction. A polaron's mass is the conductivity mass times the factor that Feynman's whole solution gives for the ellipsoid that best fits its band."]}, "run_times": {"this_property": ["r²SCAN+rVV10 finite-difference Γ-point phonons with their ground state (52 atoms, 18 k-points): 7.3 min on 16 vCPUs (Intel Xeon).", "r²SCAN DFPT permittivity and Born charges with their ground state (52 atoms, 18 k-points, further k-points of its own for the field's response): 34 s on 16 vCPUs (Intel Xeon).", "r²SCAN+rVV10 single point with band energies (52 atoms, 18 k-points, bands at 56 k-points): 34 s on 16 vCPUs (Intel Xeon).", "Together these used 2.3 vCPU-hours."]}}